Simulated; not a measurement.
{"formula": "Pr2O2Te", "space_group": "I4/mmm", "property": "point defect", "of": {"defect": "interstitial Te"}, "method": {"name": "DD-RSH-CAM supercell at one k-point, with the atoms held where r²SCAN left them after a search in PBEsol, and corrected for its size", "program": "VASP 6.6.1, with our DFT code for the band gap and the permittivities, and pydefect 0.10.1 for the correction"}, "notes": ["Charges from 0 to −2 were calculated, in a supercell of 60 atoms whose images lie 11.6 Å apart. There, at one mean-value k-point, away from Γ, VASP relaxed eleven defect structures with PBEsol, and then, with r²SCAN, the best at each charge that the defect held. A relaxation stops, often at its first step in the second functional, once it is predicted to gain under 4 meV more in the first or 8 meV in the second, and that gain is counted. One that runs out of steps may have up to 50 meV left. The size correction (after Kumagai and Oba) uses a static permittivity of 14 to 23 by axis.", "Only its likeliest places were calculated, so a lower one may have been missed. Only the nearest neighbours are listed, so longer bonds may be left out.", "In our tests on nine oxides of Zn, Cd or main-group metals, DD-RSH-CAM's gap was always wider than the measured one, by 0.7 eV on average. So this gap may be too wide, and levels may lie nearer one edge or both than is given.", "The remaining notes are on the crystal's structure and ground state.", "Pr is calculated as trivalent, with its 4f electrons held in the core, so their moment and levels are left out. Its PAW file is pslibrary's, regenerated with an added f projector that was set by agreement with VASP.", "Pr's filled 4f level can really lie above the anions' bands, and narrow the gap greatly.", "The gap in r²SCAN is usually too narrow, unless a real 4f level lies inside it.", "With spin–orbit coupling a gap in r²SCAN is usually too narrow, so it needn't be nearer the real one than the gap without.", "The ground state's values with spin–orbit coupling are our DFT code's without it, plus the changes that VASP finds in r²SCAN, since our DFT code can't add it with our PAW files that hold 4f electrons in the core."], "caution": "The crystal's structure or ground state is in some doubt; see the notes after the results.", "values": {"host_band_gap_eV": 2.67, "stable_charges": [0], "further_charges_may_be_stable": true, "transition_levels": []}, "structure": {"cell": {"a": 4.097, "c": 13.063}, "sites": [["Pr", "4e", 0, 0, 0.3406], ["O", "4d", 0, 0.5, 0.25], ["Te", "2a", 0, 0, 0]], "relaxed_in": "r²SCAN", "starting_structure": "a measured one from the Crystallography Open Database"}, "ground_state": {"method": "r²SCAN", "program": "our DFT code", "energy_above_hull_meV_per_atom": 0, "magnetic_order_without_4f_moments": "none"}, "notes_on_the_results": {"notes": ["VASP then ran DD-RSH-CAM on one of the defect's structures and on the perfect cell, with the atoms held. Those are the states that were stable in r²SCAN or might become so, and the hybrid hasn't tested any other charge. The valence-band top is the perfect cell's highest level, moved by r²SCAN's step from its k-point to the true top, and the gap of 2.7 eV is DD-RSH-CAM's by our DFT code. These values leave out spin–orbit coupling, which narrows the ground state's gap by 0.12 eV. The 4f electrons of Pr are held in the core, so any band edge, level or trapping that they would bring is left out. DD-RSH-CAM's share of exact exchange falls from 100% at short range to 16% at long range, which is the inverse of the crystal's electronic permittivity, and is half way between at 0.4 Å.", "The defect is neutral at every Fermi level, with no level found in the gap. No positive state was found to be stable in the gap. No negative state was found to be stable in the gap.", "Counting from the valence-band top, the study from r²SCAN's energies, in HSE06's gap of 2.4 eV, has no level in the gap.", "At a charge of 0, it has 2 Te at 2.73 to 3.16 Å and 4 Pr at 3.14 Å, and one Te atom has moved 1.4 Å away from it.", "A real Pr ion may take a hole itself, and turn tetravalent, so a state or level that has holes on other atoms may not be real. No run was made at a positive charge, since the search stops where PBEsol shows no level of the defect's own for more holes, so such a state isn't ruled out.", "The remaining notes are on the crystal's structure and ground state.", "The ground state's band edges weren't searched for again with spin–orbit coupling, so its gap with that may be too wide."], "on_the_method": {"known_error": "This sort of defect wasn't checked systematically, but donors' levels deeper than 0.1 eV were 0.4 eV from measured ones on average, and anion vacancies' 0.2 eV."}}, "run_times": {"this_property": ["Our DFT code, r²SCAN DFPT permittivity and Born charges with their ground state (5 atoms, 147 k-points, 256-point k-mesh for the field's response in a reduced basis, 1,872-point k-mesh for the sum of the electric susceptibility): 1.8 min on 4 vCPUs (AMD EPYC 9R45).", "Our DFT code, RPA@r²SCAN dielectric matrix at one q-point with its ground state (5 atoms, 9 k-points, 984 empty bands, 150 eV screening cutoff): 9 s on 16 vCPUs (Intel Xeon).", "Our DFT code, DD-RSH-CAM single point (5 atoms, 147 k-points): 14 s on 16 vCPUs (AMD EPYC).", "Our DFT code, DD-RSH-CAM's screened stand-in single point with band energies (5 atoms, 147 k-points, bands at 4 k-points): 42 s on 16 vCPUs (AMD EPYC).", "Our DFT code, r²SCAN single point (5 atoms, 100 k-points): 9 s on 4 vCPUs (Intel Xeon).", "Our DFT code, HSE06 single point with band energies (5 atoms, 147 k-points, bands at 4 k-points): 44 s on 16 vCPUs (AMD EPYC).", "Our DFT code, r²SCAN single point with band energies (5 atoms, 147 k-points, bands at 4 k-points): 11 s on 4 vCPUs (Intel Xeon).", "Our DFT code, r²SCAN DFPT Γ-point phonons, permittivity and Born charges with their ground state (5 atoms, 147 k-points, 256-point k-mesh for the field's response in a reduced basis, 1,872-point k-mesh for the sum of the electric susceptibility): 3.2 min on 4 vCPUs (Intel Xeon).", "pydefect, finite-size charge corrections, 3 runs: 2 to 3 s each on 4 vCPUs (Intel Xeon), summing to 8 s.", "Its runs, timed or not, include those on the perfect crystal, and the semilocal search for the defect's structures."]}}